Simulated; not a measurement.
{"formula": "BiCuRuO5", "space_group": "C2/c", "property": "relaxed structure and formation energy", "method": {"name": "r²SCAN+U (U = 3 eV on Cu)", "program": "dft", "known_error": "On oxides, oxysalts and halides of mono- and divalent Cu in our tests, each left out of the fit of its elements' energies, it missed measured formation enthalpies by 0.02 eV per atom on average. Its competing phases and elements may have used any of our builds. Put on one zero, their energies agreed within 0.13 meV per atom in nine of ten, but about one magnetic run in fifty ended in another state."}, "notes": ["DFT took every step of the relaxation. No distortion of lower symmetry was looked for, except any that an order of spins or orbitals brings, so the crystal may be unstable against one.", "The values with spin–orbit coupling rest on a further run, with no atom moved. All the others leave it out. In our tests on four compounds of Pb, formation energies lay 0.12 eV per atom below measured enthalpies on average without the coupling, and 0.03 below with it.", "The hull is built from a list of measured and predicted phases of these elements, in the same method. Most of those were relaxed by a learned potential and then loosely by DFT, which in a few left the potential's cell as it was.", "The energies of the metals with a U, and of O₂, F₂ and Cl₂, each have a shift that is fitted to measured formation enthalpies.", "A label such as O1 counts that element's sites, in the structure's order.", "Our list of phases has no other structure of this formula, so none was compared.", "r²SCAN+U puts Cu's and Ag's filled d levels too high, so such a compound's gap is typically 0.8 to 1.5 eV too narrow, and can close."], "caution": "Some of these results are doubtful; see the notes after them.", "structure": {"cell": {"a": 6.931, "b": 9.397, "c": 7.292, "beta": 117.13}, "sites": [["Bi", "4e", 0, 0.0521, 0.25], ["Cu", "4e", 0, 0.4429, 0.25], ["Ru", "4c", 0.25, 0.25, 0], ["O", "4e", 0, 0.8223, 0.25], ["O", "8f", 0.0665, 0.2981, 0.0986], ["O", "8f", 0.2298, 0.0446, 0.081]], "relaxed_in": "r²SCAN+U (U = 3 eV on Cu)", "before_relaxation": {"source": "a calculated one from the Alexandria database", "space_group": "C2/c", "cell": {"a": 7.005, "b": 9.394, "c": 7.392, "beta": 117.45}, "sites": [["Bi", "4e", 0, 0.0571, 0.25], ["Cu", "4e", 0, 0.4371, 0.25], ["Ru", "4c", 0.25, 0.25, 0], ["O", "4e", 0, 0.8213, 0.25], ["O", "8f", 0.0636, 0.2917, 0.1039], ["O", "8f", 0.2354, 0.0415, 0.0818]]}}, "values": {"formation_energy_eV_per_atom": -1.049, "energy_above_hull_meV_per_atom": 123, "band_gap_eV": 0.23, "gap_is_direct": false, "least_direct_gap_eV": 0.4, "density_g_per_cm3": 7.13, "volume_Å3_per_atom": 13.21, "magnetic_order": "none", "formation_energy_with_spin_orbit_eV_per_atom": -0.996, "band_gap_with_spin_orbit_eV": 0.22, "least_direct_gap_with_spin_orbit_eV": 0.39, "dimensions_of_bonding": 3, "is_polar": false, "nearest_neighbours_Å": {"Ru–O": 1.78, "Cu–O": 1.94, "Bi–O": 2.16}, "neighbours": {"Bi": "7 O at 2.16 to 2.69 Å", "Cu": "4 O (2 at 1.94 and 2 at 1.96 Å) [CuO₄, with angles of 91, 107, 113 and 122°]", "Ru": "6 O (2 at 1.78, 2 at 1.98 and 2 at 2.04 Å) [RuO₆ octahedron, uneven bonds, angles 78 to 102°]", "O1": "2 Ru at 1.98 Å and 1 Bi at 2.16 Å", "O2": "1 Ru at 1.78 Å, 1 Cu at 1.94 Å (Ru–O–Cu 144°) and 1 Bi at 2.69 Å", "O3": "1 Cu at 1.96 Å, 1 Ru at 2.04 Å (Cu–O–Ru 118°) and 2 Bi at 2.38 and 2.42 Å"}, "shortest_distances_of_other_pairs_Å": {"Bi–Ru": 3.39, "Cu–Ru": 3.43, "Bi–Cu": 3.61, "Ru–Ru": 3.71, "Bi–Bi": 3.78, "Cu–Cu": 3.8}, "lowest_mixture_of_other_formulas": [{"formula": "BiRuO4", "space_group": "P2_1/c", "share_of_atoms": 0.75, "formation_energy_eV_per_atom": -1.292, "structure_is_from": "Alexandria"}, {"formula": "CuO", "space_group": "C2/c", "share_of_atoms": 0.25, "formation_energy_eV_per_atom": -0.813, "structure_is_from": "the Materials Project"}], "energy_above_that_mixture_meV_per_atom": 123, "lower_form_from_a_second_start": {"space_group": "Cm", "cell": {"a": 10.909, "b": 5.303, "c": 7.22, "beta": 111.33}, "sites": [["Bi", "2a", 0, 0, 0], ["Bi", "2a", 0.3585, 0, 0.5716], ["Cu", "2a", 0.0369, 0, 0.4641], ["Cu", "2a", 0.32, 0, 0.1068], ["Ru", "2a", 0.677, 0, 0.2909], ["Ru", "2a", 0.6789, 0, 0.7918], ["O", "2a", 0.614, 0, 0.0014], ["O", "2a", 0.7415, 0, 0.5696], ["O", "4b", 0.0392, 0.2542, 0.6591], ["O", "4b", 0.0454, 0.2428, 0.2676], ["O", "4b", 0.3056, 0.2403, 0.3011], ["O", "4b", 0.3189, 0.2551, 0.9127]]}}, "notes_on_the_results": {"notes": ["With a gap as narrow as this crystal's, r²SCAN+U can put the wrong valley lowest, as it does in Ge.", "Through its 7 O, Bi shares edges with 2 Bi, 1 Cu and 4 Ru, and corners with 4 Cu. Through its 4 O, Cu shares an edge with 1 Bi, and corners with 4 Bi and 4 Ru. Through its 6 O, Ru shares edges with 4 Bi, and corners with 4 Cu and 2 Ru (Ru–O–Ru 140°).", "Started from a learned potential's guess instead, DFT relaxes the crystal into another form, with space group Cm and 12.16 Å³ per atom, which is 99 meV per atom lower, and which the energy above the hull doesn't count. That form is ferrimagnetic, with moments of up to 1.37 μB within atomic spheres.", "Neighbours in that form: Bi1 and Bi2 have 8 O (4 at 2.22 to 2.25 and 4 at 2.93 to 2.98 Å) [1 more O at 3.33 to 3.35 Å]. Cu1 and Cu2 have 6 O (4 at 1.94 and 2 at 2.68 to 2.74 Å) [CuO₄ square, angles 82 to 95°]. Ru1 and Ru2 have 6 O at 1.87 to 1.97 Å [RuO₆ octahedron, angles 83 to 97°]. O1 and O2 have 2 Ru at 1.87 to 1.96 Å (140 to 141° apart) and 2 Bi at 2.93 to 2.94 Å. O3 and O6 have 1 Cu at 1.94 Å, 1 Ru at 1.95 to 1.97 Å (Cu–O–Ru 126 to 128°) and 2 Bi (1 at 2.25 and 1 at 2.97 to 2.98 Å). O4 and O5 have 1 Ru at 1.94 to 1.95 Å, 2 Cu (1 at 1.94 and 1 at 2.68 to 2.74 Å) and 1 Bi at 2.22 Å. The shortest Bi–Cu distance is 3.23 Å, Bi–Ru 3.27 Å, Cu–Ru 3.47 Å, Ru–Ru 3.61 Å, Cu–Cu 3.85 Å and Bi–Bi 3.94 Å.", "The other values and the later notes are of the crystal, and not of that form.", "The formation energy is relative to rhombohedral Bi, Cu's fitted energy, hcp Ru and O₂'s fitted energy.", "No lower state came from starting with parallel or opposed spins.", "Occupations of the d shells' natural orbitals, out of 1 for each spin, with U = 3 eV on Cu: Cu, 0.99, 0.98, 0.97, 0.94, 0.91 in both spins.", "The band gap is indirect, from a point near k = (0.74, 0, −0.4) to Γ. The least direct gap lies at a point near k = (0.13, 0.31, 0.11). Here k is in the reciprocal axes of the conventional cell.", "Spin–orbit coupling changes the gap by at most a third, and on average narrows the direct gaps by under a third of the least one, so the bands are taken not to be inverted by it."]}, "run_times": {"relaxation_and_ground_state": ["The learned potential PET-MAD, first guess at the structure, which DFT may not use (16 atoms): 19 s on 4 vCPUs (AMD EPYC).", "r²SCAN+U single point, 10 runs (16 atoms): from 12 s (96 k-points, light settings) to 26 s (36 k-points, spin-polarised, light settings) on 4 vCPUs (AMD EPYC), summing to 2.8 min.", "r²SCAN+U single point, 64 runs: from 10 s (16 atoms, 168 k-points, light settings) to 76 s (32 atoms, 96 k-points, spin-polarised, light settings) on 16 vCPUs (AMD EPYC), summing to 28 min.", "r²SCAN+U search for the lowest filling of the orbitals, 3 runs (16 atoms, 18 k-points, spin-polarised, light settings): 26 s to 2.4 min each on 4 vCPUs (AMD EPYC), summing to 4.3 min.", "r²SCAN+U single point, 2 runs (16 atoms, spin-polarised): 68 s (48 k-points) and 4.3 min (45 k-points) on 4 vCPUs (AMD EPYC).", "r²SCAN+U relaxation, 28 runs: from 12 s (16 atoms, 84 k-points, 3 steps) to 2.7 min (16 atoms, 192 k-points, spin-polarised, 16 steps) on 16 vCPUs (AMD EPYC), summing to 35 min.", "r²SCAN+U single point with band energies, 3 runs (16 atoms, 175 k-points): from 13 s (bands at 78 k-points) to 18 s (bands at 175 k-points) on 16 vCPUs (AMD EPYC), summing to 48 s.", "r²SCAN+U+SOC single point with band energies, 2 runs (16 atoms, 63 k-points): 79 s (bands at 14 k-points) and 7.6 min (with a search for the band edges over many further k-points) on 16 vCPUs (AMD EPYC).", "Together these used 20 vCPU-hours."]}}